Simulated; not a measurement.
{"material": "Mo₂N on AlGaAs₂(001)", "family": "metallic compounds on III–V and II–VI semiconductors", "design": {"semiconductor": "AlGaAs2", "face": "(001)", "contact": "Mo2N"}, "name": "Mo₂N on AlGaAs₂(001)", "semiconductor": "AlGaAs2", "semiconductor_face": "(001)", "contact": "Mo2N", "contact_structure": "relaxed from COD 1541975", "contact_space_group": "I4_1/amd", "spin": "none, so any magnetic order is left out", "terminating_element": null, "segregated_element": null, "method": "Periodic cells of alternating semiconductor and contact, each with two interfaces and its own orientation of the contact, which takes the strain. The learned potential PET-MAD chose each cell's endings and arrangement. Our DFT code then relaxed all but the semiconductor's middle in r²SCAN (PAW, 480 eV). A barrier joins r²SCAN's Fermi level to the bulk's HSE06 band edges through the electrostatic potential in that middle, with spin–orbit coupling in the valence edge. It and the interface energy are means of the cell's two interfaces. The interface energy is against the bulk semiconductor and the strained contact, whose strain energy is the learned potential's, at the chemical potentials given, and against the pure element for any added atoms. A relaxation has settled once its forces are under 0.12 eV/Å and the next step promises under 0.03 eV, or once they are under 0.35 eV/Å and two steps have gained under 0.03 eV.", "check_against_measurements": {"summary": "This method failed its comparison with measurements on such contacts. Against 47 published barriers of cleanly laid contacts on III–V crystals, nearly all pure metals and two on an antimony-covered face, it was 0.30 eV off (root mean square), and 0.19 eV too low on average. The difference between two contacts on one crystal was 0.22 eV off, which is worse than the 0.17 eV of predicting none, though the difference between two semiconductors under one metal did beat that. These compounds, the ordered alloys and interface energies are unchecked. So these values are this method's, and aren't known to be a real contact's.", "properties": {}}, "notes": ["arsenic's chemical potential is against its layers as r²SCAN relaxed them, which lie much further apart than in grey arsenic", "every interface is clean and at 0 K; the search lets the outer 3 to 4 Å of each crystal mix, which for a reactive metal can take up most or all of the contact, as that may be only 11 Å thick", "the search is short and can miss the lowest arrangement, and the barriers have no image lowering or band bending", "the k-mesh is shifted to leave out the zone's centre, so states at a band's very edge aren't sampled; a negative barrier means that the Fermi level lies in the band, and its size is rough", "VASP supplied the band edges' small steps from the k-mesh to the true extrema, and the spin–orbit shift", "AlGaAs₂ is an ordered crystal, which stands for the alloy with equal parts", "a parent compound's calculated gap is 0.2 to 0.4 eV too narrow, so this crystal's is probably narrower than the real alloy's"], "caution": "Some of these results are doubtful; see the notes after them.", "electron_barrier_eV": 0.84, "hole_barrier_eV": 0.9, "hse06_band_gap_eV": 1.74, "interface_energy_J_per_m2": 1.02, "values_are": "means over the cells", "cells_without_a_result": 0, "barrier_standard_error_eV": 0.1, "barrier_standard_error_is": "from the difference between a cell's two interfaces", "chemical_potentials_against_the_elements_eV": {"Al": -0.71, "Ga": -0.71, "As": -0.36, "Mo": -0.24, "N": -0.48}, "cells": [{"contact_face": "(110)", "contact_strains_percent": [1.4, 0.1], "area_angstrom2": 96.7, "formula": "Al24As49Ga24Mo72N39", "electron_barrier_eV": 0.75, "hole_barrier_eV": 0.99, "interface_energy_J_per_m2": 1.23, "rough_electron_barriers_at_the_semiconductors_upper_and_lower_faces_from_the_field_in_its_middle_eV": [1.01, 0.49], "k_mesh": [4, 2, 1], "largest_force_eV_per_angstrom": 0.101, "relaxation_settled": true, "thickest_mixed_layer_angstrom": 0.0, "contact_atoms": 111, "contact_atoms_over_3.6_angstrom_from_the_semiconductors": 70, "structure_from_the_learned_potential": {"lattice_angstrom": [[8.029, 0.0, 0.0], [0.0, 12.044, 0.0], [-1.973, 1.111, 36.614]], "species": ["Mo", "Mo", "Mo", "Mo", "Mo", "Mo", "Mo", "Mo", "N", "N", "N", "N", "Mo", "Mo", "Mo", "Mo", "Mo", "Mo", "Mo", "N", "N", "N", "N", "Mo", "Mo", "Mo", "Mo", "Mo", "Mo", "Mo", "N", "Mo", "Mo", "N", "N", "N", "N", "N", "Al", "Al", "Al", "Al", "Al", "Al", "As", "As", "As", "As", "As", "As", "Ga", "Ga", "Ga", "Ga", "Ga", "Ga", "As", "As", "As", "As", "As", "As", "Al", "Al", "Al", "Al", "Al", "Al", "As", "As", "As", "As", "As", "As", "Ga", "Ga", "Ga", "Ga", "Ga", "Ga", "As", "As", "As", "As", "As", "As", "Al", "Al", "Al", "Al", "Al", "Al", "As", "As", "As", "As", "As", "As", "Ga", "Ga", "Ga", "Ga", "Ga", "Ga", "As", "As", "As", "As", "As", "As", "Al", "Al", "Al", "Al", "Al", "Al", "As", "As", "As", "As", "As", "As", "Ga", "Ga", "Ga", "Ga", "Ga", "Ga", "As", "As", "As", "As", "As", "As", "As", "N", "N", "Mo", "Mo", "Mo", "Mo", "N", "N", "Mo", "Mo", "N", "Mo", "Mo", "N", "N", "N", "Mo", "Mo", "Mo", "Mo", "Mo", "N", "Mo", "Mo", "Mo", "N", "N", "N", "N", "Mo", "Mo", "Mo", "Mo", "Mo", "Mo", "Mo", "Mo", "N", "N", "N", "N", "Mo", "Mo", "Mo", "Mo", "Mo", "Mo", "Mo", "Mo", "N", "N", "N", "N", "Mo", "Mo", "Mo", "Mo", "Mo", "Mo", "Mo", "Mo", "N", "N", "N", "N", "Mo", "Mo", "Mo", "Mo", "Mo", "Mo", "Mo", "Mo"], "cartesian_positions_angstrom": [[7.929, 1.491, -14.257], [3.926, 10.53, -14.262], [0.105, 10.501, -14.245], [4.111, 1.452, -14.249], [0.103, 4.476, -14.234], [3.887, 4.492, -14.233], [7.927, 7.524, -14.219], [4.142, 7.427, -14.193], [6.014, 4.471, -14.211], [1.999, 1.476, -14.177], [2.011, 7.45, -14.16], [6.015, 10.423, -14.13], [1.883, 9.078, -12.78], [5.967, 5.984, -12.792], [1.79, 3.095, -12.769], [5.856, 0.05, -12.756], [2.097, 11.908, -12.739], [2.184, 5.883, -12.735], [6.058, 2.898, -12.738], [7.988, 12.005, -12.756], [3.984, 8.986, -12.766], [3.94, 3.015, -12.719], [0.08, 5.983, -12.719], [6.129, 8.832, -12.608], [4.053, 1.495, -11.365], [3.954, 10.502, -11.36], [7.983, 7.467, -11.356], [0.053, 10.494, -11.331], [4.019, 7.515, -11.344], [7.957, 1.522, -11.328], [1.984, 1.481, -11.303], [4.258, 4.55, -11.302], [7.831, 4.437, -11.306], [6.007, 10.543, -11.265], [2.006, 10.58, -11.127], [5.998, 1.352, -11.12], [2.022, 4.347, -11.0], [6.026, 7.884, -10.576], [2.049, 6.065, -10.047], [1.986, 8.968, -10.012], [6.047, 6.054, -9.972], [5.999, 2.914, -9.923], [1.992, 2.761, -9.884], [6.007, 9.502, -9.646], [4.003, 2.033, -8.583], [8.007, 2.047, -8.586], [0.055, 6.017, -8.572], [4.019, 5.98, -8.564], [3.894, 10.055, -8.559], [0.09, 10.049, -8.557], [0.009, 0.021, -7.11], [3.993, 0.015, -7.104], [4.014, 8.04, -7.11], [0.016, 8.035, -7.1], [0.014, 4.024, -7.089], [4.02, 3.995, -7.071], [6.018, 0.003, -5.702], [6.036, 4.021, -5.684], [6.028, 8.022, -5.701], [2.001, 0.007, -5.675], [2.012, 4.017, -5.675], [2.017, 8.018, -5.687], [6.022, 10.037, -4.256], [6.022, 2.007, -4.256], [6.022, 6.022, -4.256], [2.007, 10.037, -4.256], [2.007, 2.007, -4.256], [2.007, 6.022, -4.256], [0.0, 10.037, -2.844], [0.0, 2.007, -2.844], [0.0, 6.022, -2.844], [4.015, 10.037, -2.844], [4.015, 2.007, -2.844], [4.015, 6.022, -2.844], [0.0, 0.0, -1.422], [8.029, 4.015, -1.422], [8.029, 8.029, -1.422], [4.015, 12.044, -1.422], [4.015, 4.015, -1.422], [4.015, 8.029, -1.422], [6.022, 0.0, 0.0], [6.022, 4.015, 0.0], [6.022, 8.029, 0.0], [2.007, 0.0, 0.0], [2.007, 4.015, 0.0], [2.007, 8.029, 0.0], [6.022, 10.037, 1.411], [6.022, 2.007, 1.411], [6.022, 6.022, 1.411], [2.007, 10.037, 1.411], [2.007, 2.007, 1.411], [2.007, 6.022, 1.411], [0.0, 10.037, 2.822], [0.0, 2.007, 2.822], [0.0, 6.022, 2.822], [4.015, 10.037, 2.822], [4.015, 2.007, 2.822], [4.015, 6.022, 2.822], [0.0, 0.0, 4.245], [8.029, 4.015, 4.245], [8.029, 8.029, 4.245], [4.015, 12.044, 4.245], [4.015, 4.015, 4.245], [4.015, 8.029, 4.245], [6.02, -0.05, 5.697], [6.019, 4.003, 5.623], [6.02, 8.081, 5.698], [2.011, -0.046, 5.699], [2.01, 4.004, 5.621], [2.011, 8.079, 5.699], [2.018, 6.012, 6.992], [6.008, 6.015, 6.99], [2.01, 2.007, 7.021], [6.019, 2.001, 7.02], [2.01, 10.043, 7.237], [6.017, 10.042, 7.24], [8.026, 5.938, 8.34], [8.029, 2.021, 8.394], [4.012, 5.977, 8.386], [4.016, 2.026, 8.405], [8.03, 10.027, 8.715], [4.011, 10.054, 8.76], [8.021, 3.999, 9.833], [4.039, 4.004, 9.844], [8.016, 7.77, 9.912], [4.0, 7.833, 9.966], [0.024, 0.182, 10.011], [4.024, 0.208, 10.045], [2.008, 4.024, 11.29], [6.038, 4.043, 11.325], [6.001, 7.343, 11.346], [1.998, 7.304, 11.346], [6.049, 0.692, 11.369], [2.015, 0.674, 11.387], [0.085, 9.437, 12.35], [4.008, 2.505, 13.299], [0.008, 5.608, 13.343], [1.937, 5.532, 13.326], [5.932, 2.458, 13.35], [2.083, 2.534, 13.349], [6.109, 5.646, 13.352], [4.023, 8.583, 13.403], [8.014, 11.62, 13.434], [5.955, 8.553, 13.556], [2.093, 8.557, 13.546], [3.991, 11.529, 13.554], [1.965, 11.502, 13.582], [6.034, 11.612, 13.591], [5.993, 4.074, 14.816], [1.94, 1.045, 14.918], [1.953, 7.089, 14.918], [0.058, 4.106, 14.899], [3.895, 3.974, 14.904], [4.057, 1.106, 14.928], [0.078, 10.136, 14.983], [7.882, 7.006, 14.969], [6.03, 10.063, 15.032], [4.075, 7.103, 14.97], [7.861, 0.972, 14.98], [3.928, 9.975, 15.002], [4.028, 5.523, 16.385], [0.007, 2.573, 16.389], [0.028, 8.558, 16.43], [4.035, 11.596, 16.426], [1.913, 5.514, 16.339], [5.925, 2.54, 16.346], [6.155, 5.557, 16.354], [2.123, 2.57, 16.361], [5.948, 8.493, 16.441], [2.14, 8.566, 16.465], [6.162, 11.61, 16.471], [1.916, 11.572, 16.478], [1.903, 10.073, 17.953], [5.92, 7.023, 17.933], [1.906, 4.069, 17.877], [5.938, 1.091, 17.921], [3.988, 10.046, 17.911], [8.002, 7.011, 17.882], [3.988, 3.989, 17.85], [8.03, 1.012, 17.887], [7.86, 10.099, 17.898], [3.848, 7.075, 17.856], [7.86, 4.086, 17.839], [3.858, 1.092, 17.859], [4.155, 8.57, 19.39], [0.135, 5.565, 19.403], [4.135, 2.546, 19.422], [0.11, 11.596, 19.428], [6.068, 11.601, 19.402], [2.086, 8.565, 19.406], [6.096, 5.55, 19.387], [2.066, 2.572, 19.353], [2.186, 11.596, 19.411], [6.223, 8.577, 19.402], [2.204, 5.555, 19.389], [6.207, 2.573, 19.396], [1.913, 1.095, 20.862], [5.946, 10.092, 20.876], [1.923, 7.079, 20.876], [5.91, 4.096, 20.882], [4.011, 1.092, 20.944], [8.037, 10.148, 20.957], [4.009, 7.152, 20.914], [8.007, 4.133, 20.939], [7.857, 1.044, 20.95], [3.873, 10.074, 20.942], [7.869, 7.048, 20.938], [3.833, 4.035, 20.92]]}, "structure_relaxed_in_r2scan": {"lattice_angstrom": [[8.029, 0.0, 0.0], [0.0, 12.044, 0.0], [-2.045, 0.876, 36.645]], "species": ["Mo", "Mo", "Mo", "Mo", "Mo", "Mo", "Mo", "Mo", "N", "N", "N", "N", "Mo", "Mo", "Mo", "Mo", "Mo", "Mo", "Mo", "N", "N", "N", "N", "Mo", "Mo", "Mo", "Mo", "Mo", "Mo", "Mo", "N", "Mo", "Mo", "N", "N", "N", "N", "N", "Al", "Al", "Al", "Al", "Al", "Al", "As", "As", "As", "As", "As", "As", "Ga", "Ga", "Ga", "Ga", "Ga", "Ga", "As", "As", "As", "As", "As", "As", "Al", "Al", "Al", "Al", "Al", "Al", "As", "As", "As", "As", "As", "As", "Ga", "Ga", "Ga", "Ga", "Ga", "Ga", "As", "As", "As", "As", "As", "As", "Al", "Al", "Al", "Al", "Al", "Al", "As", "As", "As", "As", "As", "As", "Ga", "Ga", "Ga", "Ga", "Ga", "Ga", "As", "As", "As", "As", "As", "As", "Al", "Al", "Al", "Al", "Al", "Al", "As", "As", "As", "As", "As", "As", "Ga", "Ga", "Ga", "Ga", "Ga", "Ga", "As", "As", "As", "As", "As", "As", "As", "N", "N", "Mo", "Mo", "Mo", "Mo", "N", "N", "Mo", "Mo", "N", "Mo", "Mo", "N", "N", "N", "Mo", "Mo", "Mo", "Mo", "Mo", "N", "Mo", "Mo", "Mo", "N", "N", "N", "N", "Mo", "Mo", "Mo", "Mo", "Mo", "Mo", "Mo", "Mo", "N", "N", "N", "N", "Mo", "Mo", "Mo", "Mo", "Mo", "Mo", "Mo", "Mo", "N", "N", "N", "N", "Mo", "Mo", "Mo", "Mo", "Mo", "Mo", "Mo", "Mo", "N", "N", "N", "N", "Mo", "Mo", "Mo", "Mo", "Mo", "Mo", "Mo", "Mo"], "cartesian_positions_angstrom": [[7.872, 1.613, -14.291], [3.895, 10.707, -14.252], [0.076, 10.706, -14.275], [4.072, 1.642, -14.292], [0.065, 4.682, -14.307], [3.884, 4.643, -14.275], [7.97, 7.716, -14.247], [4.126, 7.636, -14.228], [6.004, 4.698, -14.226], [1.954, 1.681, -14.206], [2.031, 7.606, -14.203], [5.994, 10.603, -14.17], [1.92, 9.269, -12.846], [5.939, 6.174, -12.8], [1.808, 3.282, -12.797], [5.882, 0.224, -12.769], [2.123, 12.109, -12.772], [2.111, 6.03, -12.769], [6.079, 3.076, -12.804], [8.018, 12.183, -12.713], [3.999, 9.165, -12.727], [3.978, 3.204, -12.709], [0.021, 6.131, -12.76], [6.133, 9.009, -12.682], [4.045, 1.685, -11.361], [3.95, 10.677, -11.346], [7.979, 7.668, -11.44], [0.013, 10.669, -11.32], [3.89, 7.678, -11.352], [7.986, 1.705, -11.294], [1.994, 1.678, -11.308], [4.259, 4.71, -11.275], [7.898, 4.658, -11.253], [5.999, 10.703, -11.253], [1.982, 10.751, -11.184], [6.015, 1.578, -11.19], [2.052, 4.496, -10.984], [5.978, 8.0, -10.604], [2.042, 6.234, -10.048], [1.984, 9.145, -10.032], [6.039, 6.209, -9.997], [6.011, 3.082, -9.93], [1.977, 2.919, -9.861], [5.982, 9.604, -9.689], [4.002, 2.068, -8.606], [7.996, 2.058, -8.596], [0.042, 5.953, -8.588], [4.024, 5.974, -8.566], [3.894, 10.13, -8.55], [0.07, 10.108, -8.58], [0.003, 0.059, -7.097], [3.984, 0.078, -7.084], [4.003, 8.059, -7.15], [-0.005, 8.042, -7.16], [0.022, 4.013, -7.062], [4.04, 4.011, -7.069], [6.011, 0.011, -5.68], [6.041, 4.01, -5.656], [6.018, 8.028, -5.715], [1.994, 0.01, -5.656], [2.028, 4.008, -5.659], [1.998, 8.023, -5.708], [6.022, 10.037, -4.256], [6.022, 2.007, -4.256], [6.022, 6.022, -4.256], [2.007, 10.037, -4.256], [2.007, 2.007, -4.256], [2.007, 6.022, -4.256], [0.0, 10.037, -2.844], [0.0, 2.007, -2.844], [0.0, 6.022, -2.844], [4.015, 10.037, -2.844], [4.015, 2.007, -2.844], [4.015, 6.022, -2.844], [0.0, 0.0, -1.422], [8.029, 4.015, -1.422], [8.029, 8.029, -1.422], [4.015, 12.044, -1.422], [4.015, 4.015, -1.422], [4.015, 8.029, -1.422], [6.022, 0.0, 0.0], [6.022, 4.015, 0.0], [6.022, 8.029, 0.0], [2.007, 0.0, 0.0], [2.007, 4.015, 0.0], [2.007, 8.029, 0.0], [6.022, 10.037, 1.411], [6.022, 2.007, 1.411], [6.022, 6.022, 1.411], [2.007, 10.037, 1.411], [2.007, 2.007, 1.411], [2.007, 6.022, 1.411], [0.0, 10.037, 2.822], [0.0, 2.007, 2.822], [0.0, 6.022, 2.822], [4.015, 10.037, 2.822], [4.015, 2.007, 2.822], [4.015, 6.022, 2.822], [0.0, 0.0, 4.245], [8.029, 4.015, 4.245], [8.029, 8.029, 4.245], [4.015, 12.044, 4.245], [4.015, 4.015, 4.245], [4.015, 8.029, 4.245], [6.021, -0.037, 5.684], [6.019, 4.006, 5.619], [6.02, 8.069, 5.683], [2.009, -0.035, 5.684], [2.011, 4.013, 5.621], [2.009, 8.072, 5.688], [2.017, 6.018, 7.019], [6.008, 6.012, 7.008], [2.005, 2.014, 7.028], [6.013, 2.01, 7.031], [2.023, 10.045, 7.214], [6.02, 10.04, 7.207], [8.022, 5.95, 8.368], [8.024, 2.027, 8.409], [4.019, 6.002, 8.417], [4.006, 2.047, 8.414], [8.034, 10.038, 8.675], [4.028, 10.053, 8.72], [8.006, 4.0, 9.861], [3.984, 4.027, 9.868], [8.093, 7.823, 9.91], [4.057, 7.88, 9.998], [-0.008, 0.17, 10.005], [4.01, 0.187, 10.008], [1.971, 4.018, 11.287], [5.994, 4.03, 11.287], [6.081, 7.365, 11.336], [2.043, 7.399, 11.314], [6.012, 0.663, 11.33], [2.004, 0.553, 11.337], [-0.209, 9.568, 12.31], [3.954, 2.473, 13.242], [-0.041, 5.565, 13.266], [1.84, 5.518, 13.388], [5.844, 2.503, 13.356], [2.069, 2.523, 13.38], [6.099, 5.595, 13.36], [3.943, 8.559, 13.444], [8.021, 11.631, 13.49], [5.891, 8.51, 13.597], [1.957, 8.637, 13.484], [3.995, 11.491, 13.523], [2.022, 11.467, 13.57], [5.997, 11.577, 13.563], [5.957, 4.041, 14.813], [1.879, 1.052, 14.862], [1.911, 7.074, 14.842], [0.031, 4.1, 14.934], [3.865, 3.938, 14.936], [4.003, 1.101, 14.939], [0.097, 10.144, 14.999], [7.876, 6.984, 14.968], [6.036, 10.013, 14.978], [3.994, 7.097, 14.997], [7.771, 0.953, 14.98], [3.916, 9.932, 15.019], [3.978, 5.476, 16.381], [-0.053, 2.561, 16.388], [-0.08, 8.514, 16.439], [3.942, 11.589, 16.432], [1.868, 5.533, 16.381], [5.864, 2.535, 16.391], [6.077, 5.527, 16.373], [2.058, 2.511, 16.397], [5.829, 8.524, 16.471], [2.037, 8.528, 16.479], [6.064, 11.544, 16.489], [1.823, 11.57, 16.472], [1.92, 10.053, 17.899], [5.96, 7.012, 17.906], [1.885, 4.043, 17.877], [5.955, 1.041, 17.895], [4.027, 9.993, 17.888], [8.076, 6.967, 17.871], [3.991, 3.966, 17.842], [8.054, 0.989, 17.869], [7.845, 10.082, 17.889], [3.85, 7.068, 17.872], [7.825, 4.078, 17.834], [3.858, 1.079, 17.849], [4.024, 8.546, 19.39], [-0.037, 5.513, 19.416], [3.98, 2.504, 19.446], [-0.014, 11.563, 19.424], [5.907, 11.568, 19.432], [1.911, 8.516, 19.403], [5.868, 5.526, 19.389], [1.881, 2.537, 19.383], [2.086, 11.568, 19.41], [6.122, 8.527, 19.418], [2.082, 5.53, 19.398], [6.079, 2.527, 19.404], [1.948, 1.017, 20.903], [5.889, 10.052, 20.897], [1.888, 7.043, 20.912], [6.004, 4.01, 20.911], [4.059, 1.054, 20.963], [8.0, 10.072, 20.938], [4.003, 7.059, 20.889], [8.111, 4.074, 20.953], [7.862, 0.991, 20.963], [3.802, 10.018, 20.978], [7.817, 6.993, 20.928], [3.888, 4.011, 20.914]]}}, {"contact_face": "(101)", "contact_strains_percent": [4.9, -3.6], "area_angstrom2": 96.7, "formula": "Al23As49Ga24Mo69N40", "electron_barrier_eV": 0.99, "hole_barrier_eV": 0.75, "interface_energy_J_per_m2": 1.12, "rough_electron_barriers_at_the_semiconductors_upper_and_lower_faces_from_the_field_in_its_middle_eV": [1.27, 0.71], "k_mesh": [4, 4, 1], "largest_force_eV_per_angstrom": 0.104, "relaxation_settled": true, "thickest_mixed_layer_angstrom": 0.0, "contact_atoms": 109, "contact_atoms_over_3.6_angstrom_from_the_semiconductors": 65, "structure_from_the_learned_potential": {"lattice_angstrom": [[4.015, 8.029, 0.0], [-8.029, 8.029, 0.0], [-5.125, 1.576, 36.283]], "species": ["Mo", "Mo", "Mo", "Mo", "Mo", "Mo", "Mo", "Mo", "Mo", "Mo", "Mo", "Mo", "Mo", "N", "Mo", "N", "N", "N", "Mo", "N", "Mo", "N", "Mo", "Mo", "Mo", "N", "N", "N", "N", "Al", "Al", "Al", "Al", "Al", "As", "As", "As", "As", "As", "As", "Ga", "Ga", "Ga", "Ga", "Ga", "Ga", "As", "As", "As", "As", "As", "As", "Al", "Al", "Al", "Al", "Al", "Al", "As", "As", "As", "As", "As", "As", "Ga", "Ga", "Ga", "Ga", "Ga", "Ga", "As", "As", "As", "As", "As", "As", "Al", "Al", "Al", "Al", "Al", "Al", "As", "As", "As", "As", "As", "As", "Ga", "Ga", "Ga", "Ga", "Ga", "Ga", "As", "As", "As", "As", "As", "As", "Al", "Al", "Al", "Al", "Al", "Al", "As", "As", "As", "As", "As", "As", "Ga", "Ga", "Ga", "Ga", "Ga", "Ga", "As", "As", "As", "As", "As", "As", "As", "N", "Mo", "N", "Mo", "N", "N", "Mo", "Mo", "Mo", "N", "Mo", "N", "Mo", "Mo", "N", "N", "N", "N", "Mo", "Mo", "Mo", "Mo", "Mo", "Mo", "Mo", "Mo", "Mo", "Mo", "Mo", "Mo", "N", "N", "N", "N", "N", "Mo", "Mo", "Mo", "Mo", "Mo", "Mo", "Mo", "Mo", "Mo", "Mo", "N", "N", "N", "N", "N", "Mo", "Mo", "Mo", "Mo", "Mo", "Mo", "Mo", "Mo", "Mo", "Mo", "N", "N", "N", "N", "N", "Mo", "Mo", "Mo", "Mo", "Mo", "Mo", "Mo", "Mo", "Mo", "Mo", "N", "N", "N", "N", "N"], "cartesian_positions_angstrom": [[-0.572, 0.881, -13.66], [-0.503, 10.486, -13.581], [-4.533, 12.059, -13.556], [-0.542, 5.723, -13.56], [-4.528, 7.294, -13.537], [2.057, 6.161, -12.841], [-6.042, 9.488, -12.793], [-1.931, 8.03, -12.74], [-1.94, 12.689, -12.735], [-1.899, 3.132, -12.696], [0.808, 3.845, -11.911], [0.979, 8.706, -11.906], [-3.224, 15.094, -11.937], [2.869, 7.803, -11.946], [-3.111, 5.538, -11.84], [-1.047, 9.501, -11.741], [-5.16, 11.061, -11.734], [-5.16, 6.31, -11.734], [-3.136, 10.44, -11.682], [-1.073, 4.773, -11.693], [-0.268, 1.424, -11.03], [1.822, 5.389, -10.952], [-0.181, 11.057, -10.932], [-4.194, 12.746, -10.941], [-4.106, 7.905, -10.967], [-6.318, 8.594, -10.9], [-2.279, 7.172, -10.904], [-2.22, 2.346, -10.85], [-2.112, 11.966, -10.747], [-0.58, 6.382, -10.779], [-5.898, 10.194, -10.005], [-1.741, 13.627, -9.937], [2.002, 6.772, -9.702], [1.757, 9.532, -9.149], [-3.814, 9.992, -8.81], [-3.727, 5.866, -8.684], [-3.84, 14.109, -8.587], [0.054, 6.107, -8.41], [-0.429, 10.082, -8.4], [0.051, 2.062, -8.41], [-3.989, 7.96, -7.284], [-3.992, 12.027, -7.193], [-4.048, 4.032, -7.044], [-0.006, 4.103, -7.052], [-0.113, 8.049, -7.013], [-7.952, 8.073, -7.015], [-2.05, 12.053, -5.664], [-5.924, 8.015, -5.697], [2.046, 4.003, -5.709], [2.001, 8.036, -5.687], [-2.018, 4.023, -5.653], [-2.108, 8.029, -5.648], [-2.007, 10.037, -4.256], [-6.022, 6.022, -4.256], [-6.022, 10.037, -4.256], [2.007, 6.022, -4.256], [2.007, 10.037, -4.256], [-2.007, 6.022, -4.256], [0.0, 10.037, -2.844], [-4.015, 6.022, -2.844], [-4.015, 10.037, -2.844], [-4.015, 14.051, -2.844], [0.0, 2.007, -2.844], [0.0, 6.022, -2.844], [0.0, 12.044, -1.422], [-4.015, 8.029, -1.422], [-4.015, 12.044, -1.422], [0.0, 0.0, -1.422], [0.0, 4.015, -1.422], [0.0, 8.029, -1.422], [-2.007, 12.044, 0.0], [-6.022, 8.029, 0.0], [2.007, 4.015, 0.0], [2.007, 8.029, 0.0], [-2.007, 4.015, 0.0], [-2.007, 8.029, 0.0], [-2.007, 10.037, 1.411], [-6.022, 6.022, 1.411], [-6.022, 10.037, 1.411], [2.007, 6.022, 1.411], [2.007, 10.037, 1.411], [-2.007, 6.022, 1.411], [0.0, 10.037, 2.822], [-4.015, 6.022, 2.822], [-4.015, 10.037, 2.822], [-4.015, 14.051, 2.822], [0.0, 2.007, 2.822], [0.0, 6.022, 2.822], [0.0, 12.044, 4.245], [-4.015, 8.029, 4.245], [-4.015, 12.044, 4.245], [0.0, 0.0, 4.245], [0.0, 4.015, 4.245], [0.0, 8.029, 4.245], [-1.979, 12.076, 5.67], [-6.037, 8.013, 5.662], [1.985, 4.015, 5.688], [1.988, 8.0, 5.663], [-2.013, 4.027, 5.682], [-1.974, 8.012, 5.66], [-1.892, 10.044, 7.025], [1.966, 10.013, 7.047], [-6.109, 10.009, 7.068], [-6.008, 6.04, 7.125], [1.935, 6.018, 7.132], [-1.964, 6.035, 7.129], [-3.962, 9.972, 8.241], [-4.053, 14.023, 8.479], [-0.12, 1.934, 8.488], [-3.964, 6.128, 8.542], [0.047, 10.025, 8.565], [-0.031, 6.011, 8.668], [-4.036, 11.877, 9.691], [-3.825, 4.093, 9.887], [-3.836, 8.206, 9.909], [-0.089, 3.883, 10.006], [3.946, 7.938, 10.015], [0.028, 8.069, 10.147], [-1.951, 12.001, 11.013], [-5.932, 8.776, 11.05], [-6.007, 11.27, 11.144], [1.98, 7.651, 11.55], [-2.03, 4.142, 11.576], [-1.999, 8.447, 11.59], [-2.805, 14.078, 11.824], [0.268, 10.08, 13.23], [-1.781, 6.188, 13.242], [-3.777, 6.834, 13.259], [-1.756, 10.8, 13.263], [0.373, 5.348, 13.282], [-3.716, 11.636, 13.317], [2.256, 9.43, 13.325], [-5.675, 12.539, 13.354], [-5.747, 7.692, 13.377], [-7.673, 8.621, 13.394], [-2.851, 3.644, 14.162], [-0.94, 12.451, 14.161], [1.221, 6.922, 14.206], [-2.882, 8.424, 14.212], [-0.845, 7.688, 14.226], [-4.867, 9.326, 14.231], [-0.819, 2.939, 14.248], [-4.861, 14.165, 14.263], [-2.911, 13.265, 14.28], [-6.8, 10.191, 14.337], [-4.072, 6.021, 15.096], [0.03, 4.542, 15.121], [0.008, 9.298, 15.112], [-3.993, 15.757, 15.15], [-4.034, 10.908, 15.171], [-1.469, 6.7, 15.941], [-1.433, 11.498, 15.971], [-1.434, 1.928, 15.983], [-5.438, 13.139, 16.01], [-5.411, 8.306, 16.019], [-4.645, 9.949, 17.057], [-4.657, 14.76, 17.052], [-0.627, 3.538, 17.043], [-0.644, 8.31, 17.002], [-4.664, 5.101, 17.016], [-2.62, 13.933, 16.973], [-6.64, 10.711, 16.905], [1.383, 7.525, 16.943], [-2.632, 4.291, 16.927], [-2.612, 9.085, 16.944], [-3.648, 11.509, 17.981], [-7.667, 8.275, 17.964], [0.354, 5.086, 17.992], [0.355, 9.857, 17.943], [-3.661, 6.653, 17.946], [-1.67, 10.673, 17.952], [-5.675, 7.475, 17.98], [-5.688, 12.277, 17.961], [2.347, 9.075, 17.97], [-1.674, 5.845, 17.947], [-4.773, 9.108, 18.962], [-4.8, 13.911, 18.961], [-0.782, 2.677, 18.964], [-0.786, 7.476, 18.936], [-0.772, 12.31, 18.943], [-6.307, 6.487, 19.749], [-6.322, 11.307, 19.739], [1.719, 8.084, 19.753], [-2.297, 4.853, 19.731], [-2.299, 9.684, 19.718], [-5.431, 8.129, 20.726], [-5.428, 12.927, 20.764], [-1.429, 1.677, 20.77], [-1.421, 6.47, 20.748], [-1.414, 11.34, 20.701], [-3.434, 12.141, 20.741], [-7.455, 8.916, 20.715], [0.588, 5.698, 20.719], [0.58, 10.486, 20.693], [-3.44, 7.252, 20.669], [-4.462, 9.678, 21.748], [-4.461, 14.514, 21.771], [-0.438, 3.227, 21.774], [-0.463, 8.046, 21.749], [-4.475, 4.888, 21.783], [-2.464, 8.816, 21.627], [-2.447, 13.681, 21.695], [-6.45, 10.461, 21.647], [1.564, 7.232, 21.707], [-2.461, 4.001, 21.671]]}, "structure_relaxed_in_r2scan": {"lattice_angstrom": [[4.015, 8.029, 0.0], [-8.029, 8.029, 0.0], [-5.268, 1.472, 36.237]], "species": ["Mo", "Mo", "Mo", "Mo", "Mo", "Mo", "Mo", "Mo", "Mo", "Mo", "Mo", "Mo", "Mo", "N", "Mo", "N", "N", "N", "Mo", "N", "Mo", "N", "Mo", "Mo", "Mo", "N", "N", "N", "N", "Al", "Al", "Al", "Al", "Al", "As", "As", "As", "As", "As", "As", "Ga", "Ga", "Ga", "Ga", "Ga", "Ga", "As", "As", "As", "As", "As", "As", "Al", "Al", "Al", "Al", "Al", "Al", "As", "As", "As", "As", "As", "As", "Ga", "Ga", "Ga", "Ga", "Ga", "Ga", "As", "As", "As", "As", "As", "As", "Al", "Al", "Al", "Al", "Al", "Al", "As", "As", "As", "As", "As", "As", "Ga", "Ga", "Ga", "Ga", "Ga", "Ga", "As", "As", "As", "As", "As", "As", "Al", "Al", "Al", "Al", "Al", "Al", "As", "As", "As", "As", "As", "As", "Ga", "Ga", "Ga", "Ga", "Ga", "Ga", "As", "As", "As", "As", "As", "As", "As", "N", "Mo", "N", "Mo", "N", "N", "Mo", "Mo", "Mo", "N", "Mo", "N", "Mo", "Mo", "N", "N", "N", "N", "Mo", "Mo", "Mo", "Mo", "Mo", "Mo", "Mo", "Mo", "Mo", "Mo", "Mo", "Mo", "N", "N", "N", "N", "N", "Mo", "Mo", "Mo", "Mo", "Mo", "Mo", "Mo", "Mo", "Mo", "Mo", "N", "N", "N", "N", "N", "Mo", "Mo", "Mo", "Mo", "Mo", "Mo", "Mo", "Mo", "Mo", "Mo", "N", "N", "N", "N", "N", "Mo", "Mo", "Mo", "Mo", "Mo", "Mo", "Mo", "Mo", "Mo", "Mo", "N", "N", "N", "N", "N"], "cartesian_positions_angstrom": [[-0.524, 1.029, -13.652], [-0.342, 10.656, -13.563], [-4.438, 12.197, -13.596], [-0.397, 5.89, -13.539], [-4.402, 7.435, -13.512], [2.165, 6.303, -12.849], [-5.912, 9.618, -12.825], [-1.829, 8.116, -12.754], [-1.852, 12.765, -12.78], [-1.795, 3.275, -12.705], [0.96, 3.944, -11.855], [1.088, 8.816, -11.892], [-3.137, 15.253, -11.932], [2.982, 7.928, -11.904], [-3.042, 5.725, -11.814], [-0.921, 9.643, -11.835], [-5.031, 11.169, -11.748], [-5.087, 6.404, -11.751], [-3.061, 10.561, -11.709], [-0.922, 4.936, -11.71], [-0.086, 1.662, -11.057], [1.965, 5.498, -10.982], [-0.121, 11.191, -10.943], [-4.094, 12.86, -10.944], [-4.051, 8.02, -10.967], [-6.202, 8.751, -10.927], [-2.174, 7.367, -10.897], [-2.11, 2.478, -10.883], [-2.013, 12.076, -10.774], [-0.544, 6.523, -10.734], [-5.931, 10.305, -9.879], [-1.741, 13.756, -9.957], [2.057, 6.865, -9.721], [1.794, 9.614, -9.222], [-3.804, 10.022, -8.813], [-3.712, 5.911, -8.739], [-3.85, 14.095, -8.546], [0.13, 6.11, -8.417], [-0.401, 10.105, -8.442], [0.03, 1.977, -8.335], [-3.968, 8.005, -7.29], [-3.992, 12.023, -7.17], [-4.047, 4.044, -7.082], [-0.017, 4.078, -7.063], [-0.099, 8.074, -7.046], [-7.969, 8.016, -6.954], [-2.037, 12.06, -5.666], [-5.913, 8.012, -5.687], [2.03, 4.003, -5.7], [1.98, 8.026, -5.662], [-2.027, 4.032, -5.665], [-2.084, 8.032, -5.662], [-2.007, 10.037, -4.256], [-6.022, 6.022, -4.256], [-6.022, 10.037, -4.256], [2.007, 6.022, -4.256], [2.007, 10.037, -4.256], [-2.007, 6.022, -4.256], [0.0, 10.037, -2.844], [-4.015, 6.022, -2.844], [-4.015, 10.037, -2.844], [-4.015, 14.051, -2.844], [0.0, 2.007, -2.844], [0.0, 6.022, -2.844], [0.0, 12.044, -1.422], [-4.015, 8.029, -1.422], [-4.015, 12.044, -1.422], [0.0, 0.0, -1.422], [0.0, 4.015, -1.422], [0.0, 8.029, -1.422], [-2.007, 12.044, 0.0], [-6.022, 8.029, 0.0], [2.007, 4.015, 0.0], [2.007, 8.029, 0.0], [-2.007, 4.015, 0.0], [-2.007, 8.029, 0.0], [-2.007, 10.037, 1.411], [-6.022, 6.022, 1.411], [-6.022, 10.037, 1.411], [2.007, 6.022, 1.411], [2.007, 10.037, 1.411], [-2.007, 6.022, 1.411], [0.0, 10.037, 2.822], [-4.015, 6.022, 2.822], [-4.015, 10.037, 2.822], [-4.015, 14.051, 2.822], [0.0, 2.007, 2.822], [0.0, 6.022, 2.822], [0.0, 12.044, 4.245], [-4.015, 8.029, 4.245], [-4.015, 12.044, 4.245], [0.0, 0.0, 4.245], [0.0, 4.015, 4.245], [0.0, 8.029, 4.245], [-1.987, 12.079, 5.656], [-6.034, 8.013, 5.659], [1.988, 4.026, 5.678], [1.992, 8.004, 5.655], [-2.014, 4.034, 5.661], [-1.981, 8.016, 5.651], [-1.908, 10.052, 7.011], [1.963, 10.026, 7.032], [-6.099, 10.021, 7.058], [-6.011, 6.033, 7.125], [1.943, 6.026, 7.132], [-1.972, 6.033, 7.114], [-3.966, 9.994, 8.249], [-4.048, 14.031, 8.492], [-0.113, 1.966, 8.459], [-3.963, 6.109, 8.528], [0.032, 10.04, 8.528], [-0.037, 6.031, 8.647], [-4.019, 11.891, 9.74], [-3.82, 4.074, 9.891], [-3.853, 8.184, 9.882], [-0.055, 3.91, 9.986], [3.951, 7.992, 9.988], [0.008, 8.1, 10.104], [-1.932, 12.046, 11.038], [-5.937, 8.761, 11.032], [-6.008, 11.279, 11.148], [1.966, 7.746, 11.494], [-2.01, 4.042, 11.562], [-2.023, 8.409, 11.54], [-2.885, 14.121, 11.803], [0.191, 10.121, 13.214], [-1.842, 6.192, 13.224], [-3.823, 6.805, 13.184], [-1.76, 10.818, 13.284], [0.358, 5.397, 13.268], [-3.736, 11.666, 13.32], [2.166, 9.566, 13.258], [-5.645, 12.602, 13.318], [-5.638, 7.669, 13.353], [-7.647, 8.682, 13.44], [-2.919, 3.693, 14.19], [-0.962, 12.49, 14.197], [1.196, 6.986, 14.186], [-2.933, 8.428, 14.206], [-0.901, 7.706, 14.253], [-4.894, 9.36, 14.22], [-0.842, 2.972, 14.268], [-4.882, 14.24, 14.288], [-2.926, 13.327, 14.28], [-6.79, 10.258, 14.302], [-4.1, 6.057, 15.119], [0.023, 4.602, 15.074], [-0.031, 9.337, 15.116], [-3.975, 15.822, 15.137], [-4.046, 10.944, 15.145], [-1.514, 6.678, 15.902], [-1.491, 11.53, 15.962], [-1.452, 1.936, 15.925], [-5.49, 13.16, 15.958], [-5.422, 8.346, 15.999], [-4.604, 9.977, 17.024], [-4.654, 14.76, 16.999], [-0.61, 3.533, 17.0], [-0.655, 8.307, 16.93], [-4.634, 5.113, 16.982], [-2.635, 13.926, 16.964], [-6.663, 10.713, 16.867], [1.345, 7.501, 16.949], [-2.646, 4.244, 16.934], [-2.648, 9.056, 16.93], [-3.67, 11.604, 17.95], [-7.697, 8.341, 17.908], [0.319, 5.163, 17.93], [0.324, 9.899, 17.887], [-3.686, 6.732, 17.883], [-1.742, 10.679, 17.93], [-5.726, 7.496, 17.959], [-5.749, 12.29, 17.92], [2.297, 9.088, 17.954], [-1.734, 5.868, 17.913], [-4.832, 9.138, 18.902], [-4.88, 13.945, 18.899], [-0.832, 2.708, 18.924], [-0.865, 7.524, 18.881], [-0.821, 12.317, 18.908], [-6.373, 6.496, 19.708], [-6.359, 11.315, 19.694], [1.689, 8.111, 19.729], [-2.31, 4.872, 19.693], [-2.295, 9.726, 19.72], [-5.462, 8.111, 20.674], [-5.445, 12.938, 20.687], [-1.427, 1.699, 20.749], [-1.436, 6.499, 20.689], [-1.41, 11.387, 20.702], [-3.473, 12.162, 20.729], [-7.477, 8.925, 20.72], [0.549, 5.724, 20.684], [0.56, 10.497, 20.643], [-3.494, 7.296, 20.632], [-4.52, 9.696, 21.674], [-4.505, 14.548, 21.679], [-0.447, 3.302, 21.722], [-0.492, 8.096, 21.674], [-4.53, 4.934, 21.782], [-2.543, 8.851, 21.618], [-2.506, 13.771, 21.669], [-6.501, 10.548, 21.628], [1.501, 7.286, 21.701], [-2.543, 4.06, 21.63]]}}, {"contact_face": "(103)", "contact_strains_percent": [3.4, -2.5], "area_angstrom2": 96.7, "formula": "Al30As54Ga24Mo66N37", "electron_barrier_eV": 0.99, "hole_barrier_eV": 0.75, "interface_energy_J_per_m2": 1.14, "rough_electron_barriers_at_the_semiconductors_upper_and_lower_faces_from_the_field_in_its_middle_eV": [0.9, 1.07], "k_mesh": [4, 2, 1], "largest_force_eV_per_angstrom": 0.114, "relaxation_settled": true, "thickest_mixed_layer_angstrom": 0.2, "contact_atoms": 103, "contact_atoms_over_3.6_angstrom_from_the_semiconductors": 59, "structure_from_the_learned_potential": {"lattice_angstrom": [[-8.029, 0.0, 0.0], [-4.015, -12.044, 0.0], [-2.021, 2.77, 38.126]], "species": ["N", "N", "N", "Mo", "Mo", "Mo", "Mo", "Mo", "Mo", "N", "N", "N", "Mo", "Mo", "Mo", "Mo", "Mo", "Mo", "Mo", "Mo", "N", "N", "Mo", "N", "Mo", "Mo", "N", "N", "Mo", "N", "As", "Al", "As", "As", "As", "As", "As", "Al", "Al", "Al", "Al", "Al", "Al", "As", "As", "As", "As", "As", "As", "Ga", "Ga", "Ga", "Ga", "Ga", "Ga", "As", "As", "As", "As", "As", "As", "Al", "Al", "Al", "Al", "Al", "Al", "As", "As", "As", "As", "As", "As", "Ga", "Ga", "Ga", "Ga", "Ga", "Ga", "As", "As", "As", "As", "As", "As", "Al", "Al", "Al", "Al", "Al", "Al", "As", "As", "As", "As", "As", "As", "Ga", "Ga", "Ga", "Ga", "Ga", "Ga", "As", "As", "As", "As", "As", "As", "Al", "Al", "Al", "Al", "Al", "Al", "As", "As", "As", "As", "As", "As", "Ga", "Ga", "Ga", "Ga", "Ga", "Ga", "As", "As", "As", "As", "As", "Al", "Al", "Al", "As", "N", "Al", "Al", "N", "N", "N", "Mo", "Mo", "N", "Mo", "N", "N", "Mo", "Mo", "Mo", "Mo", "Mo", "Mo", "Mo", "Mo", "Mo", "N", "N", "N", "Mo", "Mo", "Mo", "Mo", "Mo", "Mo", "N", "N", "N", "Mo", "Mo", "Mo", "Mo", "Mo", "Mo", "N", "N", "N", "Mo", "Mo", "Mo", "Mo", "Mo", "Mo", "N", "N", "N", "Mo", "Mo", "Mo", "Mo", "Mo", "Mo", "N", "N", "N", "Mo", "Mo", "Mo", "Mo", "Mo", "Mo", "N", "N", "N", "Mo", "Mo", "Mo", "Mo", "Mo", "Mo"], "cartesian_positions_angstrom": [[-3.909, -5.441, -15.694], [-5.326, -9.448, -15.598], [-2.617, -1.424, -15.5], [-4.662, -7.399, -15.464], [-5.974, -11.435, -15.307], [-3.381, -3.385, -15.372], [-7.381, -6.697, -15.169], [-8.774, -10.666, -15.0], [-6.115, -2.616, -14.983], [-8.013, -8.695, -15.052], [-5.292, -0.697, -15.025], [-6.827, -4.679, -14.862], [-3.617, -9.946, -14.406], [-2.186, -5.916, -14.397], [-1.078, -1.877, -14.106], [-4.941, -5.076, -13.939], [-6.216, -9.206, -13.752], [-3.491, -0.931, -13.688], [-9.348, -8.548, -13.48], [-6.633, -0.377, -13.481], [-8.547, -6.425, -13.417], [-9.999, -10.46, -13.364], [-7.955, -4.144, -13.199], [-7.277, -2.273, -13.239], [-3.993, -7.644, -12.879], [-2.864, -3.637, -12.786], [-3.357, -5.654, -12.751], [-4.51, -9.636, -12.625], [-5.24, -11.549, -12.554], [-2.127, -1.608, -12.23], [-7.637, -10.83, -12.237], [-8.146, -6.683, -11.638], [-5.715, -4.032, -11.531], [-6.033, -7.826, -11.246], [-10.201, -8.066, -11.062], [-9.207, -4.296, -11.004], [-11.11, -12.011, -11.057], [-1.876, -1.972, -10.325], [-6.061, -10.088, -10.147], [-6.121, -2.021, -10.09], [-5.863, -5.832, -9.848], [-10.192, -10.125, -9.778], [-9.96, -6.104, -9.604], [-3.966, -1.935, -8.806], [-8.039, -10.094, -8.586], [-8.073, -2.029, -8.562], [-4.188, -10.01, -8.454], [-7.869, -6.06, -8.371], [-3.974, -5.981, -8.361], [-3.992, -0.042, -7.172], [-3.994, -3.862, -7.151], [-8.051, -0.015, -7.108], [-7.979, -8.128, -7.078], [-8.057, -3.98, -7.063], [-4.037, -8.055, -7.016], [-10.011, -8.04, -5.67], [-2.032, -3.994, -5.662], [-6.025, -8.04, -5.613], [-6.004, -3.979, -5.692], [-10.021, -12.058, -5.71], [-6.037, -12.064, -5.677], [-10.037, -10.037, -4.256], [-2.007, -6.022, -4.256], [-6.022, -10.037, -4.256], [-6.022, -6.022, -4.256], [-6.022, -2.007, -4.256], [-2.007, -2.007, -4.256], [-8.029, -10.037, -2.844], [-8.029, -6.022, -2.844], [-4.015, -10.037, -2.844], [-4.015, -6.022, -2.844], [-4.015, -2.007, -2.844], [-8.029, -2.007, -2.844], [-8.029, -8.029, -1.422], [-8.029, -4.015, -1.422], [-4.015, -8.029, -1.422], [-4.015, -4.015, -1.422], [-8.029, -12.044, -1.422], [0.0, 0.0, -1.422], [-10.037, -8.029, 0.0], [-2.007, -4.015, 0.0], [-6.022, -8.029, 0.0], [-6.022, -4.015, 0.0], [-10.037, -12.044, 0.0], [-6.022, -12.044, 0.0], [-10.037, -10.037, 1.411], [-2.007, -6.022, 1.411], [-6.022, -10.037, 1.411], [-6.022, -6.022, 1.411], [-6.022, -2.007, 1.411], [-2.007, -2.007, 1.411], [-8.029, -10.037, 2.822], [-8.029, -6.022, 2.822], [-4.015, -10.037, 2.822], [-4.015, -6.022, 2.822], [-4.015, -2.007, 2.822], [-8.029, -2.007, 2.822], [-8.029, -8.029, 4.245], [-8.029, -4.015, 4.245], [-4.015, -8.029, 4.245], [-4.015, -4.015, 4.245], [-8.029, -12.044, 4.245], [0.0, 0.0, 4.245], [-10.041, -8.066, 5.656], [-2.016, -4.021, 5.649], [-6.018, -8.043, 5.686], [-6.01, -4.046, 5.667], [-10.04, -12.004, 5.707], [-6.017, -12.01, 5.692], [-2.056, -6.056, 7.01], [-6.047, -2.019, 7.018], [-2.029, -2.008, 7.026], [-5.997, -6.048, 7.103], [-5.992, -10.014, 7.155], [-10.009, -9.995, 7.177], [-8.096, -6.119, 8.388], [-8.056, -2.091, 8.428], [-4.049, -1.975, 8.443], [-3.97, -6.086, 8.526], [-3.987, -9.925, 8.622], [-7.98, -9.964, 8.63], [-8.03, -0.041, 9.74], [-8.227, -4.149, 9.783], [-4.159, -3.987, 9.788], [-3.979, -0.019, 9.909], [-7.801, -7.911, 10.084], [-3.949, -7.972, 10.278], [-6.202, -4.426, 11.112], [-1.906, -0.196, 11.248], [-2.224, -4.331, 11.279], [-6.078, -0.26, 11.314], [-9.782, -8.126, 11.508], [-5.917, -7.048, 11.559], [-6.481, -2.401, 12.496], [-9.381, -10.252, 12.552], [-4.986, -10.463, 12.692], [-2.052, -3.488, 13.016], [-2.866, -5.729, 13.181], [-1.653, -1.658, 13.196], [-6.276, -6.985, 13.423], [-7.844, -10.833, 13.574], [-5.004, -2.782, 13.582], [-5.646, -4.872, 13.658], [-6.961, -8.948, 13.815], [-7.823, -2.007, 13.82], [-4.364, -0.796, 13.833], [-9.074, -5.988, 13.989], [-10.426, -9.954, 14.12], [-11.075, -11.908, 14.134], [-9.69, -7.946, 14.192], [-8.318, -4.093, 14.202], [-3.407, -3.376, 14.76], [-4.672, -7.131, 14.802], [-6.166, -11.4, 14.814], [-7.413, -6.557, 15.135], [-6.23, -2.546, 15.299], [-8.899, -10.576, 15.382], [-2.959, -7.874, 15.782], [-4.332, -11.898, 15.719], [-1.639, -3.856, 15.825], [-2.217, -5.85, 15.836], [-3.623, -9.852, 15.809], [-0.908, -1.86, 15.833], [-6.361, -9.057, 16.277], [-3.756, -1.041, 16.307], [-5.001, -5.035, 16.39], [-4.584, -2.976, 16.537], [-5.861, -7.025, 16.528], [-7.193, -11.031, 16.6], [-6.592, -0.229, 16.897], [-7.854, -4.239, 16.878], [-9.263, -8.267, 17.037], [-2.788, -3.513, 17.483], [-4.05, -7.492, 17.508], [-5.379, -11.545, 17.456], [-4.883, -0.739, 18.075], [-6.237, -4.76, 18.109], [-7.504, -8.788, 18.062], [-5.693, -2.704, 18.243], [-6.968, -6.739, 18.264], [-8.322, -10.756, 18.294], [-8.264, -1.987, 18.438], [-9.628, -5.986, 18.541], [-10.938, -10.033, 18.478], [-9.064, -3.943, 18.635], [-10.437, -7.977, 18.738], [-11.736, -11.994, 18.689], [-3.142, -1.196, 19.294], [-4.398, -5.243, 19.102], [-5.829, -9.23, 19.287], [-7.399, -4.486, 19.871], [-8.662, -8.498, 19.805], [-5.979, -0.403, 19.85], [-1.34, -1.723, 20.22], [-2.745, -5.742, 20.309], [-4.018, -9.769, 20.234], [-2.128, -3.697, 20.458], [-3.543, -7.708, 20.483], [-4.822, -11.722, 20.482], [-4.734, -2.964, 20.793], [-6.175, -6.944, 20.797], [-7.527, -10.972, 20.838], [-5.547, -4.928, 20.856], [-6.972, -8.937, 21.028], [-4.249, -0.904, 21.019], [-7.73, -2.173, 21.507], [-8.928, -6.144, 21.31], [-10.276, -10.222, 21.338], [-3.872, -5.435, 22.081], [-5.171, -9.443, 21.945], [-2.454, -1.433, 22.014]]}, "structure_relaxed_in_r2scan": {"lattice_angstrom": [[-8.029, 0.0, 0.0], [-4.015, -12.044, 0.0], [-1.875, 2.801, 38.141]], "species": ["N", "N", "N", "Mo", "Mo", "Mo", "Mo", "Mo", "Mo", "N", "N", "N", "Mo", "Mo", "Mo", "Mo", "Mo", "Mo", "Mo", "Mo", "N", "N", "Mo", "N", "Mo", "Mo", "N", "N", "Mo", "N", "As", "Al", "As", "As", "As", "As", "As", "Al", "Al", "Al", "Al", "Al", "Al", "As", "As", "As", "As", "As", "As", "Ga", "Ga", "Ga", "Ga", "Ga", "Ga", "As", "As", "As", "As", "As", "As", "Al", "Al", "Al", "Al", "Al", "Al", "As", "As", "As", "As", "As", "As", "Ga", "Ga", "Ga", "Ga", "Ga", "Ga", "As", "As", "As", "As", "As", "As", "Al", "Al", "Al", "Al", "Al", "Al", "As", "As", "As", "As", "As", "As", "Ga", "Ga", "Ga", "Ga", "Ga", "Ga", "As", "As", "As", "As", "As", "As", "Al", "Al", "Al", "Al", "Al", "Al", "As", "As", "As", "As", "As", "As", "Ga", "Ga", "Ga", "Ga", "Ga", "Ga", "As", "As", "As", "As", "As", "Al", "Al", "Al", "As", "N", "Al", "Al", "N", "N", "N", "Mo", "Mo", "N", "Mo", "N", "N", "Mo", "Mo", "Mo", "Mo", "Mo", "Mo", "Mo", "Mo", "Mo", "N", "N", "N", "Mo", "Mo", "Mo", "Mo", "Mo", "Mo", "N", "N", "N", "Mo", "Mo", "Mo", "Mo", "Mo", "Mo", "N", "N", "N", "Mo", "Mo", "Mo", "Mo", "Mo", "Mo", "N", "N", "N", "Mo", "Mo", "Mo", "Mo", "Mo", "Mo", "N", "N", "N", "Mo", "Mo", "Mo", "Mo", "Mo", "Mo", "N", "N", "N", "Mo", "Mo", "Mo", "Mo", "Mo", "Mo"], "cartesian_positions_angstrom": [[-3.938, -5.443, -15.698], [-5.352, -9.458, -15.629], [-2.622, -1.438, -15.514], [-4.746, -7.393, -15.464], [-6.042, -11.435, -15.337], [-3.428, -3.398, -15.353], [-7.424, -6.676, -15.154], [-8.76, -10.663, -15.01], [-6.157, -2.608, -14.984], [-8.024, -8.677, -15.07], [-5.318, -0.693, -15.042], [-6.804, -4.669, -14.976], [-3.634, -9.948, -14.437], [-2.184, -5.908, -14.431], [-1.178, -1.893, -14.086], [-4.984, -5.069, -13.961], [-6.313, -9.187, -13.805], [-3.578, -0.938, -13.711], [-9.349, -8.609, -13.479], [-6.686, -0.435, -13.497], [-8.548, -6.426, -13.442], [-10.06, -10.509, -13.412], [-7.943, -4.167, -13.304], [-7.33, -2.302, -13.249], [-4.016, -7.633, -12.91], [-2.93, -3.699, -12.758], [-3.388, -5.692, -12.792], [-4.59, -9.635, -12.722], [-5.307, -11.546, -12.585], [-2.209, -1.621, -12.235], [-7.755, -10.855, -12.232], [-8.184, -6.731, -11.658], [-5.518, -3.98, -11.505], [-6.052, -7.826, -11.246], [-10.239, -8.069, -11.054], [-9.157, -4.294, -11.016], [-11.156, -12.04, -11.054], [-1.931, -1.974, -10.362], [-6.036, -10.099, -10.152], [-6.168, -2.044, -10.068], [-5.835, -5.809, -9.866], [-10.161, -10.16, -9.819], [-9.985, -6.089, -9.616], [-3.992, -1.934, -8.801], [-8.018, -10.104, -8.591], [-8.13, -2.033, -8.561], [-4.156, -10.01, -8.463], [-7.87, -6.057, -8.394], [-3.979, -5.988, -8.338], [-4.0, -0.043, -7.166], [-4.004, -3.857, -7.147], [-8.056, -0.021, -7.11], [-7.975, -8.127, -7.095], [-8.074, -3.982, -7.066], [-4.024, -8.067, -7.01], [-9.999, -8.041, -5.671], [-2.042, -3.998, -5.659], [-6.023, -8.042, -5.622], [-6.016, -3.979, -5.696], [-10.029, -12.054, -5.708], [-6.042, -12.06, -5.678], [-10.037, -10.037, -4.256], [-2.007, -6.022, -4.256], [-6.022, -10.037, -4.256], [-6.022, -6.022, -4.256], [-6.022, -2.007, -4.256], [-2.007, -2.007, -4.256], [-8.029, -10.037, -2.844], [-8.029, -6.022, -2.844], [-4.015, -10.037, -2.844], [-4.015, -6.022, -2.844], [-4.015, -2.007, -2.844], [-8.029, -2.007, -2.844], [-8.029, -8.029, -1.422], [-8.029, -4.015, -1.422], [-4.015, -8.029, -1.422], [-4.015, -4.015, -1.422], [-8.029, -12.044, -1.422], [0.0, 0.0, -1.422], [-10.037, -8.029, 0.0], [-2.007, -4.015, 0.0], [-6.022, -8.029, 0.0], [-6.022, -4.015, 0.0], [-10.037, -12.044, 0.0], [-6.022, -12.044, 0.0], [-10.037, -10.037, 1.411], [-2.007, -6.022, 1.411], [-6.022, -10.037, 1.411], [-6.022, -6.022, 1.411], [-6.022, -2.007, 1.411], [-2.007, -2.007, 1.411], [-8.029, -10.037, 2.822], [-8.029, -6.022, 2.822], [-4.015, -10.037, 2.822], [-4.015, -6.022, 2.822], [-4.015, -2.007, 2.822], [-8.029, -2.007, 2.822], [-8.029, -8.029, 4.245], [-8.029, -4.015, 4.245], [-4.015, -8.029, 4.245], [-4.015, -4.015, 4.245], [-8.029, -12.044, 4.245], [0.0, 0.0, 4.245], [-10.04, -8.072, 5.646], [-2.012, -4.018, 5.648], [-6.019, -8.036, 5.685], [-6.014, -4.039, 5.661], [-10.045, -12.006, 5.703], [-6.015, -12.011, 5.684], [-2.04, -6.055, 7.006], [-6.038, -2.021, 7.03], [-2.007, -2.004, 7.036], [-5.99, -6.03, 7.115], [-5.999, -10.019, 7.154], [-10.035, -10.0, 7.177], [-8.09, -6.115, 8.4], [-8.038, -2.088, 8.454], [-4.028, -1.985, 8.443], [-3.946, -6.098, 8.505], [-4.01, -9.915, 8.634], [-8.003, -9.963, 8.605], [-8.046, -0.032, 9.767], [-8.183, -4.153, 9.817], [-4.063, -4.004, 9.785], [-4.021, -0.011, 9.882], [-7.816, -7.938, 10.092], [-3.985, -7.962, 10.308], [-6.102, -4.474, 11.062], [-1.958, -0.132, 11.258], [-2.165, -4.291, 11.356], [-6.092, -0.252, 11.353], [-9.809, -8.099, 11.504], [-5.977, -7.087, 11.562], [-6.467, -2.458, 12.457], [-9.374, -10.211, 12.555], [-5.013, -10.318, 12.607], [-2.017, -3.363, 13.047], [-2.842, -5.79, 13.16], [-1.577, -1.552, 13.234], [-6.238, -6.937, 13.438], [-7.847, -10.801, 13.58], [-4.987, -2.747, 13.558], [-5.724, -4.811, 13.669], [-6.968, -8.888, 13.826], [-7.749, -1.948, 13.799], [-4.373, -0.74, 13.825], [-9.088, -5.949, 14.049], [-10.382, -9.932, 14.146], [-11.06, -11.902, 14.198], [-9.699, -7.929, 14.231], [-8.274, -4.05, 14.217], [-3.399, -3.32, 14.723], [-4.643, -7.08, 14.828], [-6.117, -11.305, 14.802], [-7.401, -6.522, 15.188], [-6.116, -2.466, 15.318], [-8.82, -10.502, 15.406], [-2.95, -7.731, 15.877], [-4.323, -11.748, 15.854], [-1.635, -3.689, 15.917], [-2.17, -5.735, 15.897], [-3.536, -9.793, 15.831], [-0.807, -1.767, 15.809], [-6.331, -8.981, 16.286], [-3.738, -0.962, 16.286], [-4.971, -4.98, 16.388], [-4.499, -2.926, 16.553], [-5.822, -6.965, 16.552], [-7.134, -10.987, 16.629], [-6.486, -0.19, 16.873], [-7.803, -4.188, 16.85], [-9.156, -8.188, 16.974], [-2.803, -3.453, 17.621], [-4.067, -7.454, 17.61], [-5.436, -11.5, 17.62], [-4.818, -0.686, 18.102], [-6.169, -4.709, 18.134], [-7.437, -8.728, 18.097], [-5.598, -2.673, 18.27], [-6.923, -6.683, 18.284], [-8.266, -10.71, 18.324], [-8.181, -1.929, 18.539], [-9.514, -5.911, 18.571], [-10.842, -9.959, 18.498], [-8.979, -3.877, 18.634], [-10.336, -7.908, 18.694], [-11.629, -11.928, 18.652], [-3.024, -1.14, 19.241], [-4.32, -5.18, 19.149], [-5.679, -9.192, 19.231], [-7.325, -4.412, 19.884], [-8.596, -8.44, 19.833], [-5.935, -0.392, 19.865], [-1.29, -1.659, 20.312], [-2.641, -5.702, 20.326], [-3.879, -9.724, 20.292], [-2.048, -3.641, 20.436], [-3.445, -7.662, 20.464], [-4.739, -11.677, 20.435], [-4.66, -2.917, 20.802], [-6.03, -6.912, 20.806], [-7.429, -10.927, 20.813], [-5.462, -4.895, 20.897], [-6.844, -8.913, 20.992], [-4.167, -0.871, 21.003], [-7.536, -2.134, 21.409], [-8.821, -6.13, 21.335], [-10.141, -10.178, 21.342], [-3.758, -5.372, 22.086], [-5.075, -9.406, 21.975], [-2.443, -1.395, 22.077]]}}, {"contact_face": "(001)", "contact_strains_percent": [-5.7, -5.7], "area_angstrom2": 64.5, "formula": "Al17As36Ga16Mo47N24", "electron_barrier_eV": 0.62, "hole_barrier_eV": 1.12, "interface_energy_J_per_m2": 0.6, "k_mesh": [4, 4, 1], "largest_force_eV_per_angstrom": 0.103, "relaxation_settled": true, "thickest_mixed_layer_angstrom": 0.0, "contact_atoms": 71, "contact_atoms_over_3.6_angstrom_from_the_semiconductors": 43, "structure_from_the_learned_potential": {"lattice_angstrom": [[8.029, 0.0, 0.0], [0.0, 8.029, 0.0], [-4.006, 1.975, 37.036]], "species": ["Mo", "N", "N", "N", "N", "Mo", "Mo", "Mo", "Mo", "Mo", "Mo", "Mo", "Mo", "Mo", "Mo", "Mo", "N", "Mo", "Mo", "Mo", "N", "N", "N", "Al", "As", "As", "As", "As", "Al", "Al", "Al", "Al", "As", "As", "As", "As", "Ga", "Ga", "Ga", "Ga", "As", "As", "As", "As", "Al", "Al", "Al", "Al", "As", "As", "As", "As", "Ga", "Ga", "Ga", "Ga", "As", "As", "As", "As", "Al", "Al", "Al", "Al", "As", "As", "As", "As", "Ga", "Ga", "Ga", "Ga", "As", "As", "As", "As", "Al", "Al", "Al", "Al", "As", "As", "As", "As", "Ga", "Ga", "Ga", "Ga", "As", "As", "As", "As", "N", "N", "N", "N", "Mo", "Mo", "Mo", "Mo", "Mo", "Mo", "Mo", "Mo", "Mo", "Mo", "Mo", "Mo", "Mo", "Mo", "Mo", "Mo", "N", "N", "N", "N", "N", "N", "N", "N", "Mo", "Mo", "Mo", "Mo", "Mo", "Mo", "Mo", "Mo", "Mo", "Mo", "Mo", "Mo", "Mo", "Mo", "Mo", "Mo", "N", "N", "N", "N"], "cartesian_positions_angstrom": [[-0.002, 6.049, -15.192], [0.008, 0.029, -15.405], [4.021, 0.029, -15.415], [4.023, 4.043, -15.403], [0.008, 4.043, -15.419], [4.03, 6.059, -15.188], [4.011, 2.028, -15.186], [0.018, 2.037, -15.192], [2.02, 4.049, -15.166], [6.026, 4.028, -15.164], [1.994, 0.012, -15.144], [6.054, 0.032, -15.152], [6.045, 6.069, -13.306], [2.0, 6.084, -13.31], [6.042, 2.044, -13.317], [2.002, 2.032, -13.305], [0.006, 6.198, -13.092], [0.012, 4.036, -13.264], [4.031, 0.021, -13.241], [4.018, 4.04, -13.232], [0.002, 1.874, -13.09], [4.02, 6.042, -13.038], [4.022, 2.033, -13.039], [0.01, 8.056, -12.572], [6.047, 4.033, -11.424], [1.996, 4.029, -11.424], [2.141, 8.041, -11.264], [5.912, 8.036, -11.261], [6.009, 2.072, -9.909], [2.023, 2.073, -9.907], [2.025, 5.981, -9.905], [6.005, 5.981, -9.9], [0.002, 2.022, -8.542], [0.003, 6.018, -8.54], [4.017, 2.043, -8.512], [4.014, 5.994, -8.505], [0.0, 0.005, -7.106], [4.017, 0.005, -7.107], [0.001, 4.02, -7.093], [4.017, 4.017, -7.053], [6.023, 0.001, -5.686], [6.033, 4.014, -5.664], [2.009, 0.001, -5.688], [2.0, 4.014, -5.666], [6.022, 6.022, -4.256], [6.022, 2.007, -4.256], [2.007, 6.022, -4.256], [2.007, 2.007, -4.256], [0.0, 6.022, -2.844], [0.0, 2.007, -2.844], [4.015, 6.022, -2.844], [4.015, 2.007, -2.844], [0.0, 0.0, -1.422], [0.0, 4.015, -1.422], [4.015, 0.0, -1.422], [4.015, 4.015, -1.422], [6.022, 0.0, 0.0], [6.022, 4.015, 0.0], [2.007, 0.0, 0.0], [2.007, 4.015, 0.0], [6.022, 6.022, 1.411], [6.022, 2.007, 1.411], [2.007, 6.022, 1.411], [2.007, 2.007, 1.411], [0.0, 6.022, 2.822], [0.0, 2.007, 2.822], [4.015, 6.022, 2.822], [4.015, 2.007, 2.822], [0.0, 0.0, 4.245], [0.0, 4.015, 4.245], [4.015, 0.0, 4.245], [4.015, 4.015, 4.245], [6.022, -0.004, 5.681], [6.022, 4.01, 5.681], [2.008, -0.004, 5.681], [2.008, 4.01, 5.681], [2.004, 2.003, 7.084], [2.004, 6.018, 7.084], [6.019, 6.018, 7.084], [6.018, 2.003, 7.084], [4.011, 6.012, 8.511], [8.026, 6.012, 8.511], [8.025, 1.997, 8.511], [4.011, 1.997, 8.512], [0.016, 8.019, 9.903], [0.016, 4.004, 9.903], [4.031, 8.018, 9.903], [4.031, 4.004, 9.903], [6.034, 8.014, 11.402], [6.034, 3.999, 11.402], [2.019, 3.999, 11.401], [2.019, 8.014, 11.401], [0.01, 6.006, 13.001], [4.025, 1.991, 13.002], [0.01, 1.991, 13.001], [4.025, 6.006, 13.002], [6.036, 6.011, 13.135], [2.021, 1.996, 13.134], [6.036, 1.996, 13.136], [2.022, 6.011, 13.136], [4.079, 8.013, 13.29], [4.08, 3.998, 13.29], [0.065, 3.998, 13.289], [0.066, 8.013, 13.289], [4.019, 1.997, 15.151], [8.034, 6.012, 15.15], [4.022, 6.012, 15.152], [0.008, 1.998, 15.15], [2.033, 8.021, 15.159], [2.033, 4.01, 15.159], [6.047, 4.006, 15.159], [6.047, -0.005, 15.159], [4.038, 4.006, 15.42], [0.023, 8.021, 15.418], [4.038, 8.021, 15.42], [0.023, 4.006, 15.419], [2.027, 8.022, 17.297], [2.027, 4.006, 17.296], [6.041, 8.022, 17.297], [6.041, 4.006, 17.297], [2.022, 6.015, 17.521], [2.036, 1.999, 17.528], [6.046, 6.014, 17.522], [6.032, 2.0, 17.53], [0.019, 8.03, 17.592], [0.02, 4.0, 17.592], [4.035, 8.015, 17.596], [4.034, 4.014, 17.596], [0.018, 6.019, 19.437], [0.018, 2.002, 19.432], [4.032, 6.019, 19.428], [4.033, 2.002, 19.472], [6.043, 8.023, 19.48], [6.042, 4.008, 19.48], [2.025, 8.024, 19.481], [2.027, 4.007, 19.478], [6.043, 2.001, 19.734], [6.037, 6.016, 19.737], [2.019, 2.002, 19.733], [2.025, 6.015, 19.736]]}, "structure_relaxed_in_r2scan": {"lattice_angstrom": [[8.029, 0.0, 0.0], [0.0, 8.029, 0.0], [-4.016, 1.988, 37.268]], "species": ["Mo", "N", "N", "N", "N", "Mo", "Mo", "Mo", "Mo", "Mo", "Mo", "Mo", "Mo", "Mo", "Mo", "Mo", "N", "Mo", "Mo", "Mo", "N", "N", "N", "Al", "As", "As", "As", "As", "Al", "Al", "Al", "Al", "As", "As", "As", "As", "Ga", "Ga", "Ga", "Ga", "As", "As", "As", "As", "Al", "Al", "Al", "Al", "As", "As", "As", "As", "Ga", "Ga", "Ga", "Ga", "As", "As", "As", "As", "Al", "Al", "Al", "Al", "As", "As", "As", "As", "Ga", "Ga", "Ga", "Ga", "As", "As", "As", "As", "Al", "Al", "Al", "Al", "As", "As", "As", "As", "Ga", "Ga", "Ga", "Ga", "As", "As", "As", "As", "N", "N", "N", "N", "Mo", "Mo", "Mo", "Mo", "Mo", "Mo", "Mo", "Mo", "Mo", "Mo", "Mo", "Mo", "Mo", "Mo", "Mo", "Mo", "N", "N", "N", "N", "N", "N", "N", "N", "Mo", "Mo", "Mo", "Mo", "Mo", "Mo", "Mo", "Mo", "Mo", "Mo", "Mo", "Mo", "Mo", "Mo", "Mo", "Mo", "N", "N", "N", "N"], "cartesian_positions_angstrom": [[-0.011, 6.02, -15.312], [-0.0, 0.019, -15.636], [4.014, 0.021, -15.578], [4.014, 4.032, -15.575], [-0.001, 4.027, -15.556], [4.024, 6.043, -15.374], [4.002, 2.023, -15.36], [0.011, 2.044, -15.286], [2.02, 4.044, -15.229], [6.008, 4.022, -15.228], [1.977, 0.005, -15.214], [6.051, 0.021, -15.214], [6.053, 6.087, -13.493], [1.972, 6.094, -13.502], [6.053, 2.002, -13.495], [1.977, 2.005, -13.482], [-0.001, 6.193, -13.218], [0.0, 4.022, -13.34], [4.015, 0.014, -13.378], [4.012, 4.03, -13.371], [-0.002, 1.856, -13.194], [4.011, 6.037, -13.267], [4.016, 2.024, -13.255], [-0.002, 8.041, -12.616], [6.024, 4.026, -11.478], [2.005, 4.021, -11.477], [2.158, 8.03, -11.329], [5.869, 8.025, -11.328], [6.001, 2.061, -9.957], [2.028, 2.062, -9.953], [2.031, 5.975, -9.948], [5.997, 5.974, -9.945], [-0.001, 2.013, -8.561], [0.0, 6.018, -8.558], [4.016, 2.036, -8.517], [4.013, 5.992, -8.509], [-0.0, 0.001, -7.122], [4.014, 0.001, -7.112], [0.0, 4.015, -7.116], [4.014, 4.012, -7.061], [6.024, 0.0, -5.686], [6.034, 4.014, -5.669], [2.005, 0.001, -5.685], [1.994, 4.014, -5.668], [6.022, 6.022, -4.256], [6.022, 2.007, -4.256], [2.007, 6.022, -4.256], [2.007, 2.007, -4.256], [0.0, 6.022, -2.844], [0.0, 2.007, -2.844], [4.015, 6.022, -2.844], [4.015, 2.007, -2.844], [0.0, 0.0, -1.422], [0.0, 4.015, -1.422], [4.015, 0.0, -1.422], [4.015, 4.015, -1.422], [6.022, 0.0, 0.0], [6.022, 4.015, 0.0], [2.007, 0.0, 0.0], [2.007, 4.015, 0.0], [6.022, 6.022, 1.411], [6.022, 2.007, 1.411], [2.007, 6.022, 1.411], [2.007, 2.007, 1.411], [0.0, 6.022, 2.822], [0.0, 2.007, 2.822], [4.015, 6.022, 2.822], [4.015, 2.007, 2.822], [0.0, 0.0, 4.245], [0.0, 4.015, 4.245], [4.015, 0.0, 4.245], [4.015, 4.015, 4.245], [6.021, 0.001, 5.67], [6.021, 4.013, 5.67], [2.007, 0.001, 5.67], [2.007, 4.013, 5.67], [2.007, 2.007, 7.094], [2.006, 6.022, 7.09], [6.019, 6.022, 7.09], [6.018, 2.007, 7.094], [4.012, 6.022, 8.516], [8.027, 6.022, 8.513], [8.027, 2.007, 8.514], [4.012, 2.007, 8.524], [-0.002, 8.029, 9.94], [-0.002, 4.014, 9.939], [4.013, 8.025, 9.948], [4.013, 4.018, 9.948], [6.024, 8.024, 11.435], [6.024, 4.017, 11.434], [1.999, 4.016, 11.434], [1.999, 8.026, 11.434], [-0.004, 6.02, 13.14], [4.011, 2.006, 13.103], [-0.004, 2.005, 13.124], [4.011, 6.02, 13.116], [6.014, 6.02, 13.273], [2.003, 2.006, 13.256], [6.02, 2.006, 13.258], [2.008, 6.019, 13.273], [4.021, 8.031, 13.423], [4.021, 4.009, 13.421], [0.007, 4.012, 13.415], [0.007, 8.028, 13.417], [4.009, 2.005, 15.222], [8.026, 6.02, 15.242], [4.013, 6.02, 15.231], [0.001, 2.006, 15.237], [2.007, 8.024, 15.218], [2.007, 4.017, 15.215], [6.019, 4.012, 15.215], [6.019, 0.0, 15.217], [4.012, 4.011, 15.561], [-0.002, 8.029, 15.56], [4.012, 8.028, 15.563], [-0.002, 4.012, 15.558], [2.009, 8.026, 17.364], [2.009, 4.014, 17.362], [6.017, 8.026, 17.364], [6.016, 4.014, 17.361], [2.003, 6.02, 17.613], [2.011, 2.005, 17.615], [6.022, 6.02, 17.614], [6.014, 2.006, 17.617], [-0.002, 8.031, 17.729], [-0.002, 4.011, 17.726], [4.013, 8.03, 17.735], [4.012, 4.013, 17.731], [-0.001, 6.023, 19.487], [-0.002, 2.004, 19.477], [4.013, 6.024, 19.468], [4.013, 2.004, 19.508], [6.034, 8.024, 19.595], [6.035, 4.02, 19.592], [1.993, 8.024, 19.596], [1.991, 4.018, 19.589], [6.03, 2.008, 19.829], [6.018, 6.021, 19.855], [1.996, 2.008, 19.83], [2.008, 6.019, 19.855]]}}], "notes_on_the_results": {"notes": ["in cell 4 the two interfaces together are rich in the semiconductor's anions, as the search could choose among a face's endings and add atoms; a real contact with fewer to draw on could have another barrier", "the chemical potentials given are in the middle of the range that the two crystals allow; the search could add or remove atoms at those, as if from a reservoir, and the interface energy includes what that gained; had the two crystals been their only source, with pure elements left over, the same cells would give about 1.4 J/m², or less if those elements reacted in turn", "the learned potential has this contact's own cell up to 4% from r²SCAN's, so its choice of cells, and the strain energy that the interface energy rests on, are less sure"]}, "run_times": ["structure search with the learned potential PET-MAD, 8 runs (140 to 211 atoms): 515 to 1,146 s each on 16 vCPUs (AMD EPYC).", "r²SCAN relaxation in our DFT code, 4 runs (140 to 211 atoms): 325 to 1,258 s each on 16 vCPUs (AMD EPYC, Intel Xeon).", "r²SCAN single point in our DFT code (208 atoms): 192 s on 60 vCPUs (AMD EPYC).", "r²SCAN single point in our DFT code, 2 runs (205 to 211 atoms): 129 to 225 s each on 60 vCPUs (AMD EPYC).", "r²SCAN single point in our DFT code (140 atoms): 190 s on 16 vCPUs (AMD EPYC)."]}